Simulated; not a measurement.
{"formula": "Sn3GeO5", "space_group": "P2_1", "property": "Raman spectrum", "method": {"name": "harmonic modes at Γ, from force constants, Born charges and Raman tensors by perturbation theory in r²SCAN, with Placzek's formula for a powder's areas at 532 nm and 300 K, off resonance", "program": "The DFT code, with our own scripts for the modes, their symmetries and their areas", "known_error": "In our tests on 40 insulators, half of 110 measured Raman lines were met within 1.4%, and nine in ten within 7%; the line of largest area was the one that is measured strongest in 8 of 10 crystals (whose spectra we took from memory), and no efficiency was set against a measured one."}, "notes": ["Strongest means of largest area. Widths aren't calculated, and a narrow line may stand taller.", "Only a few kinds of bond are examined in naming a mode's motion, so it may also stretch others.", "Polar modes are given at their transverse frequencies, with only the Raman area that is scattered within about 15 cm⁻¹ of those. Their longitudinal and oblique waves scatter at other frequencies, and are left out of the lines, the total and the shares.", "Stability away from Γ wasn't calculated.", "The values leave out spin–orbit coupling.", "The remaining notes are on the crystal's structure and ground state.", "The gap in r²SCAN is typically 20 to 30% too narrow, by our tests."], "caution": "Some of these results are doubtful; see the notes after them.", "structure": {"cell": {"a": 5.392, "b": 10.031, "c": 5.498, "beta": 93.49}, "sites": [["Sn", "2a", 0.0002, 0, 0.0042], ["Sn", "2a", 0.0592, 0.7475, 0.5074], ["Sn", "2a", 0.4724, 0.2474, 0.0554], ["Ge", "2a", 0.4535, 0.0237, 0.5594], ["O", "2a", 0.1711, 0.6674, 0.8574], ["O", "2a", 0.2388, 0.5762, 0.3614], ["O", "2a", 0.2818, 0.0888, 0.799], ["O", "2a", 0.3212, 0.094, 0.2869], ["O", "2a", 0.4235, 0.8492, 0.5583]], "relaxed_in": "r²SCAN", "starting_structure": "a calculated one from the Open Quantum Materials Database"}, "values": {"lines_allowed_by_symmetry": 51, "strongest_line_cm-1": 188, "strongest_line_percent_of_area": 20, "strongest_line_efficiency_1e-9_per_cm_per_sr": 860, "total_efficiency_1e-9_per_cm_per_sr": 4400, "lines": [{"frequency_cm-1": 33, "symmetry": "B", "area_percent_of_strongest": null, "kinetic_energy_and_motion": "Sn 86%"}, {"frequency_cm-1": 42, "symmetry": "A", "area_percent_of_strongest": null, "kinetic_energy_and_motion": "Sn 90%"}, {"frequency_cm-1": 52, "symmetry": "A", "area_percent_of_strongest": 19, "kinetic_energy_and_motion": "Sn 77%"}, {"frequency_cm-1": 63, "symmetry": "A", "area_percent_of_strongest": 28, "kinetic_energy_and_motion": "Sn 92%"}, {"frequency_cm-1": 74, "symmetry": "B", "area_percent_of_strongest": 13, "kinetic_energy_and_motion": "Sn 74%, O 19%"}, {"frequency_cm-1": 76, "symmetry": "A", "area_percent_of_strongest": 18, "kinetic_energy_and_motion": "Sn 58%, O 38%"}, {"frequency_cm-1": 83, "symmetry": "B", "area_percent_of_strongest": 50, "kinetic_energy_and_motion": "Sn 68%, O 27%"}, {"frequency_cm-1": 87, "symmetry": "B", "area_percent_of_strongest": 13, "kinetic_energy_and_motion": "Sn 79%, O 17%"}, {"frequency_cm-1": 96, "symmetry": "A", "area_percent_of_strongest": 38, "kinetic_energy_and_motion": "Sn 51%, O 30%, Ge 19%"}, {"frequency_cm-1": 103, "symmetry": "A", "area_percent_of_strongest": 33, "kinetic_energy_and_motion": "Sn 61%, O 24%, Ge 15%"}, {"frequency_cm-1": 109, "symmetry": "B", "area_percent_of_strongest": 11, "kinetic_energy_and_motion": "Sn 82%"}, {"frequency_cm-1": 117, "symmetry": "A", "area_percent_of_strongest": 9, "kinetic_energy_and_motion": "Sn 84%"}, {"frequency_cm-1": 120, "symmetry": "B", "area_percent_of_strongest": 5, "kinetic_energy_and_motion": "O 45%, Ge 32%, Sn 23%"}, {"frequency_cm-1": 134, "symmetry": "A", "area_percent_of_strongest": 8, "kinetic_energy_and_motion": "Sn 53%, O 44%"}, {"frequency_cm-1": 137, "symmetry": "B", "area_percent_of_strongest": 4, "kinetic_energy_and_motion": "Sn 52%, O 42%"}, {"frequency_cm-1": 159, "symmetry": "A", "area_percent_of_strongest": 7, "kinetic_energy_and_motion": "Sn 63%, O 30%"}, {"frequency_cm-1": 160, "symmetry": "B", "area_percent_of_strongest": 8, "kinetic_energy_and_motion": "Sn 66%, O 27%"}, {"frequency_cm-1": 178, "symmetry": "A", "area_percent_of_strongest": 14, "kinetic_energy_and_motion": "O 38%, Sn 35%, Ge 27%"}, {"frequency_cm-1": 179, "symmetry": "B", "area_percent_of_strongest": 9, "kinetic_energy_and_motion": "Sn 42%, O 42%, Ge 15%"}, {"frequency_cm-1": 188, "symmetry": "A", "area_percent_of_strongest": 100, "kinetic_energy_and_motion": "Sn 61%, Ge 19%, O 19%"}, {"frequency_cm-1": 194, "symmetry": "B", "area_percent_of_strongest": "<1", "kinetic_energy_and_motion": "Sn 83%"}, {"frequency_cm-1": 200, "symmetry": "B", "area_percent_of_strongest": 1, "kinetic_energy_and_motion": "O 72%, Sn 19%"}, {"frequency_cm-1": 208, "symmetry": "A", "area_percent_of_strongest": 3, "kinetic_energy_and_motion": "O 65%, Sn 18%, Ge 17%"}, {"frequency_cm-1": 226, "symmetry": "B", "area_percent_of_strongest": 9, "kinetic_energy_and_motion": "Ge 34%, O 33%, Sn 33%"}, {"frequency_cm-1": 227, "symmetry": "A", "area_percent_of_strongest": 15, "kinetic_energy_and_motion": "O 40%, Sn 36%, Ge 24%"}, {"frequency_cm-1": 242, "symmetry": "B", "area_percent_of_strongest": 9, "kinetic_energy_and_motion": "O 71%, Ge 15%"}, {"frequency_cm-1": 248, "symmetry": "A", "area_percent_of_strongest": 8, "kinetic_energy_and_motion": "O 87%"}, {"frequency_cm-1": 263, "symmetry": "B", "area_percent_of_strongest": 4, "kinetic_energy_and_motion": "O 80%"}, {"frequency_cm-1": 269, "symmetry": "A", "area_percent_of_strongest": 5, "kinetic_energy_and_motion": "O 73%, Ge 17%; stretches Sn–O"}, {"frequency_cm-1": 282, "symmetry": "A", "area_percent_of_strongest": 5, "kinetic_energy_and_motion": "O 87%; bends GeO₄ groups"}, {"frequency_cm-1": 317, "symmetry": "A", "area_percent_of_strongest": 8, "kinetic_energy_and_motion": "O 83%; bends GeO₄ groups"}, {"frequency_cm-1": 323, "symmetry": "B", "area_percent_of_strongest": "<1", "kinetic_energy_and_motion": "O 85%; bends GeO₄ groups"}, {"frequency_cm-1": 334, "symmetry": "B", "area_percent_of_strongest": 1, "kinetic_energy_and_motion": "O 80%, Ge 17%; bends GeO₄ groups"}, {"frequency_cm-1": 366, "symmetry": "B", "area_percent_of_strongest": 2, "kinetic_energy_and_motion": "O 74%, Ge 23%; bends GeO₄ groups"}, {"frequency_cm-1": 369, "symmetry": "A", "area_percent_of_strongest": 3, "kinetic_energy_and_motion": "O 72%, Ge 21%; bends GeO₄ groups"}, {"frequency_cm-1": 396, "symmetry": "A", "area_percent_of_strongest": 5, "kinetic_energy_and_motion": "O 89%; bends GeO₄ groups"}, {"frequency_cm-1": 397, "symmetry": "B", "area_percent_of_strongest": 1, "kinetic_energy_and_motion": "O 92%; bends GeO₄ groups"}, {"frequency_cm-1": 398, "symmetry": "A", "area_percent_of_strongest": 4, "kinetic_energy_and_motion": "O 84%; bends GeO₄ groups"}, {"frequency_cm-1": 427, "symmetry": "B", "area_percent_of_strongest": 2, "kinetic_energy_and_motion": "O 91%; bends GeO₄ groups"}, {"frequency_cm-1": 458, "symmetry": "A", "area_percent_of_strongest": 1, "kinetic_energy_and_motion": "O 92%; stretches Sn–O"}, {"frequency_cm-1": 462, "symmetry": "B", "area_percent_of_strongest": "<1", "kinetic_energy_and_motion": "O 95%; stretches Sn–O"}, {"frequency_cm-1": 518, "symmetry": "A", "area_percent_of_strongest": 2, "kinetic_energy_and_motion": "O 94%; stretches Sn–O"}, {"frequency_cm-1": 573, "symmetry": "B", "area_percent_of_strongest": "<1", "kinetic_energy_and_motion": "O 94%; stretches Sn–O"}, {"frequency_cm-1": 642, "symmetry": "A", "area_percent_of_strongest": "<1", "kinetic_energy_and_motion": "O 85%; stretches Ge–O antisymmetrically"}, {"frequency_cm-1": 645, "symmetry": "B", "area_percent_of_strongest": "<1", "kinetic_energy_and_motion": "O 86%; stretches Ge–O antisymmetrically"}, {"frequency_cm-1": 688, "symmetry": "A", "area_percent_of_strongest": "<1", "kinetic_energy_and_motion": "O 84%, Ge 16%; stretches Ge–O antisymmetrically"}, {"frequency_cm-1": 688, "symmetry": "B", "area_percent_of_strongest": "<1", "kinetic_energy_and_motion": "O 84%, Ge 15%; stretches Ge–O antisymmetrically"}, {"frequency_cm-1": 693, "symmetry": "A", "area_percent_of_strongest": "<1", "kinetic_energy_and_motion": "O 86%; stretches Ge–O antisymmetrically"}, {"frequency_cm-1": 720, "symmetry": "B", "area_percent_of_strongest": 1, "kinetic_energy_and_motion": "O 79%, Ge 20%; stretches Ge–O antisymmetrically"}, {"frequency_cm-1": 750, "symmetry": "A", "area_percent_of_strongest": 26, "kinetic_energy_and_motion": "O 99%; stretches Ge–O symmetrically"}, {"frequency_cm-1": 757, "symmetry": "B", "area_percent_of_strongest": 2, "kinetic_energy_and_motion": "O 99%; stretches Ge–O symmetrically"}], "optical_modes_by_where_symmetry_allows_them": {"Raman and infrared": "26A + 25B"}, "mean_electronic_permittivity": 5.5}, "ground_state": {"method": "r²SCAN", "program": "dft", "energy_above_hull_meV_per_atom": 90, "magnetic_order": "none"}, "notes_on_the_results": {"notes": ["Its lines under 50 cm⁻¹ aren't counted among the strongest, in the shares or in the efficiencies. They lie close to the laser's own line, and their areas go nearly as the inverse square of an unsure frequency. As calculated, and in percent of the strongest line above 50 cm⁻¹, those areas are 10 at 33 and 18 at 42 cm⁻¹.", "In the vibration at 188 cm⁻¹, with the largest move of an atom taken as 0.1 Å, the first-order changes of length include −0.05 to +0.06 Å for Sn–O (2.08 to 2.44 Å long, and changing most at 2.11).", "For the three strongest lines above 50 cm⁻¹, the sites with at least 15% of the kinetic energy are: Sn3 (29%), Sn1 (25%) and Ge (19%) in the A line at 188 cm⁻¹; Sn3 (25%), Sn2 (22%) and Sn1 (21%) in the B line at 83 cm⁻¹; Sn2 (24%), Ge (19%) and Sn3 (16%) in the A line at 96 cm⁻¹. An element's sites are numbered in the structure's order.", "With a least direct gap of only 2.19 eV in r²SCAN, the Raman strengths are rough, and in our test a gap of 1.2 eV gave ZnO the wrong strongest line. They grow fast as a gap narrows, so any error in the gap shows in them, and a laser of 2.33 eV that is near the real gap, or above it, gives other strengths, by resonance."]}, "run_times": {"this_property": ["r²SCAN DFPT Γ-point phonons, permittivity and Born charges with their ground state (18 atoms, 60 k-points, further k-points of its own for the field's response): 5.7 min on 4 vCPUs (AMD EPYC).", "r²SCAN DFPT Γ-point phonons with their ground state (18 atoms, 192 k-points): 3.7 min on 16 vCPUs (Intel Xeon).", "r²SCAN DFPT Raman tensors and χ⁽²⁾ with their ground state (18 atoms, 75 k-points, further k-points of its own for the field's response): 5.4 min on 16 vCPUs (AMD EPYC).", "Together these used 2.8 vCPU-hours."]}}